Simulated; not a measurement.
{"formula": "TaNb4V", "space_group": "P4/mmm", "property": "plasma frequency and Fermi velocity", "method": {"name": "r²SCAN", "program": "The DFT code and BoltzTraP2 26.3.1", "known_error": "In our tests on 28 metals, its plasma frequencies missed the measured ones by 13% in the median and were mostly too high, most of all in the magnets Fe and FeSn, at 1.7 and 2.6 times the measured."}, "notes": ["BoltzTraP2 interpolated the bands from 252 irreducible k-points. The sums over the Fermi surface are at 300 K, without spin–orbit coupling. The plasma frequency is Drude's, unscreened. All electrons are taken to have one mean free path λ, which isn't calculated. Correlations that make electrons heavier are left out.", "These are the figures of the magnetic order that is given, and can change much with that order.", "The remaining notes are on the crystal's structure and ground state.", "r²SCAN can give a metal moments that are too large, or that the real one lacks, and can choose the wrong order."], "values": {"plasma_frequency_eV": 5.48, "rms_fermi_velocity_1e5_m_per_s": 4.06, "resistivity_times_mean_free_path_1e-16_ohm_m2": 7.36, "lowest_plasma_frequency_eV": 4.25, "highest_plasma_frequency_eV": 6.0, "resistivity_times_mean_free_path_along_best_axis_1e-16_ohm_m2": 6.08, "resistivity_times_mean_free_path_along_worst_axis_1e-16_ohm_m2": 12.6}, "structure": {"cell": {"a": 3.288, "c": 9.707}, "sites": [["Ta", "1a", 0, 0, 0], ["Nb", "2g", 0, 0, 0.339], ["Nb", "2h", 0.5, 0.5, 0.1715], ["V", "1d", 0.5, 0.5, 0.5]], "relaxed_in": "r²SCAN", "starting_structure": "a calculated one from the Alexandria database"}, "ground_state": {"method": "r²SCAN", "program": "dft", "energy_above_hull_meV_per_atom": 54, "magnetic_order": "antiferromagnetic"}, "notes_on_the_results": {"notes": ["The plasma frequency is 6.00 eV in the ab plane and 4.25 along c, with a root mean square of 5.48. On their own k-mesh, these sums have 1.22 states per eV and atom at the Fermi level.", "The resistivity times λ is 6.08 × 10⁻¹⁶ Ω m² in the ab plane and 12.6 along c, with a harmonic mean of 7.36."]}, "run_times": {"this_property": ["r²SCAN single point with band energies, 5 runs (12 atoms, 432 k-points, spin-polarised): from 21 s (bands at 50 k-points) to 40 s (bands at 320 k-points) on 16 vCPUs (AMD EPYC), summing to 2.5 min.", "BoltzTraP2, band interpolation and Boltzmann transport, 3 runs (12 atoms, 26 bands): from 10 s (50 irreducible k-points) to 15 s (252 irreducible k-points) on 4 vCPUs (AMD EPYC), summing to 36 s.", "Together these used 42 vCPU-minutes."]}}